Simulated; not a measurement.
{"formula": "Ti2SbTe2", "space_group": "R-3m", "property": "relaxed structure and formation energy", "method": {"name": "r²SCAN+rVV10", "program": "dft", "known_error": "On layered crystals in our tests, it missed measured formation enthalpies by 0.08 eV per atom and volumes by 1.9% on average. Its competing phases and elements may have used any of our builds. Put on one zero, their energies agreed within 0.13 meV per atom in nine of ten, but about one magnetic run in fifty ended in another state."}, "notes": ["A learned potential took the relaxation's first steps, and DFT finished it. No distortion of lower symmetry was looked for, except any that an order of spins or orbitals brings, so the crystal may be unstable against one.", "The values with spin–orbit coupling rest on a further run, with no atom moved and the spins started along c. All the others leave it out.", "The hull is built from a list of measured and predicted phases of these elements, in the same method. Most of those were relaxed by a learned potential and then loosely by DFT, which in a few left the potential's cell as it was.", "In our tests the cohesive energies of 22 transition metals missed by 0.4 eV per atom on average, and a compound carries its elements' errors in proportion.", "The states at the Fermi level are averaged over about 0.1 eV.", "Our list of phases has no other structure of this formula, so none was compared."], "caution": "Some of these results are doubtful; see the notes after them.", "structure": {"cell": {"a": 3.843, "c": 29.618}, "sites": [["Ti", "6c", 0, 0, 0.3901], ["Sb", "3a", 0, 0, 0], ["Te", "6c", 0, 0, 0.2208]], "relaxed_in": "r²SCAN+rVV10", "before_relaxation": {"source": "a calculated one from the Alexandria database", "space_group": "R-3m", "cell": {"a": 3.867, "c": 29.816}, "sites": [["Ti", "6c", 0, 0, 0.3888], ["Sb", "3a", 0, 0, 0], ["Te", "6c", 0, 0, 0.2218]]}}, "values": {"formation_energy_eV_per_atom": -0.673, "energy_above_hull_meV_per_atom": 75, "cohesive_energy_eV_per_atom": 4.2, "band_gap_eV": 0.0, "states_at_fermi_level_per_eV_per_atom": 0.61, "unenhanced_sommerfeld_coefficient_mJ_per_K2_per_mol_of_atoms": 1.44, "density_g_per_cm3": 6.22, "volume_Å3_per_atom": 25.26, "magnetic_order": "antiferromagnetic", "kind_of_order_is_decided_in_this_method": true, "net_moment_μB_per_formula_unit": 0.0, "formation_energy_with_spin_orbit_eV_per_atom": -0.671, "band_gap_with_spin_orbit_eV": 0.0, "states_at_fermi_level_with_spin_orbit_per_eV_per_atom": 0.62, "dimensions_of_bonding": 2, "is_polar": false, "nearest_neighbours_Å": {"Ti–Te": 2.77, "Ti–Sb": 2.78}, "neighbours": {"Ti": "3 Te at 2.77 Å and 3 Sb at 2.78 Å", "Sb": "6 Ti at 2.78 Å [octahedron]", "Te": "3 Ti at 2.77 Å"}, "shortest_distances_of_other_pairs_Å": {"Ti–Ti": 3.84, "Sb–Sb": 3.84}, "lowest_mixture_of_other_formulas": [{"formula": "Ti3Te4", "space_group": "C2/m", "share_of_atoms": 0.7, "formation_energy_eV_per_atom": -0.875, "structure_is_from": "the Materials Project"}, {"formula": "TiSb2", "space_group": "I4/mcm", "share_of_atoms": 0.3, "formation_energy_eV_per_atom": -0.451, "structure_is_from": "the Materials Project"}], "energy_above_that_mixture_meV_per_atom": 75}, "notes_on_the_results": {"notes": ["Through its 3 Te, Ti shares corners with 6 Ti (Ti–Te–Ti 88°). That count leaves out Sb.", "The strongest bonds, judged by their lengths, form layers, and the shortest contact between those is Te–Te at 3.90 Å.", "The formation energy is relative to ω-Ti (lower in r²SCAN+rVV10 than its usual form), rhombohedral Sb and trigonal Te.", "Only some starts reach its moments, and DFT often gives such a metal moments that the real one lacks, so this one's may not be real."]}, "run_times": {"relaxation_and_ground_state": ["The learned potential PET-MAD, first guess at the structure, which DFT may not use (5 atoms): 15 s on 4 vCPUs (Intel Xeon).", "r²SCAN+rVV10 single point, 10 runs: from 6 s (5 atoms, 338 k-points, light settings) to 19 s (5 atoms, 338 k-points, spin-polarised, light settings) on 4 vCPUs, summing to 1.9 min.", "r²SCAN+rVV10 single point, 4 runs (10 atoms, 196 k-points, spin-polarised, light settings): 9 to 14 s each on 16 vCPUs (AMD EPYC), summing to 45 s.", "r²SCAN+rVV10 relaxation, 6 runs: from 10 s (5 atoms, 432 k-points, spin-polarised, 6 steps) to 27 s (10 atoms, 196 k-points, spin-polarised, 6 steps) on 16 vCPUs (AMD EPYC), summing to 87 s.", "r²SCAN+rVV10 single point with band energies (10 atoms, 392 k-points, bands at 118 k-points, spin-polarised): 20 s on 16 vCPUs (AMD EPYC).", "r²SCAN+rVV10 single point with density of states (10 atoms, 100 k-points, 800-point k-mesh for the density of states, spin-polarised): 16 s on 16 vCPUs (AMD EPYC).", "r²SCAN+rVV10+SOC single point with density of states (10 atoms, 100 k-points, 800-point k-mesh for the density of states): 72 s on 16 vCPUs (AMD EPYC).", "Together these used 72 vCPU-minutes."]}}